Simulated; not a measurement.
{"formula": "TaRuAs", "space_group": "F-43m", "property": "point defect", "of": {"defect": "As vacancy"}, "method": {"name": "r²SCAN supercell at one k-point, searched from several starting structures in PBEsol, corrected for its size, and set against HSE06's band edges", "program": "VASP 6.6.1, with our DFT code for the band edges and the permittivity, and pydefect 0.10.1 for the correction"}, "values": {"host_band_gap_eV": 1.33, "stable_charges": [1, 0, -1, -2, -3], "transition_levels": [{"charges": "+1/0", "above_valence_band_eV": 0.74, "below_conduction_band_eV": 0.59}, {"charges": "0/-1", "above_valence_band_eV": 0.85, "below_conduction_band_eV": 0.48}, {"charges": "-1/-2", "above_valence_band_eV": 1.04, "below_conduction_band_eV": 0.28}, {"charges": "-2/-3", "above_valence_band_eV": 1.16, "below_conduction_band_eV": 0.17}], "formation_energy_with_fermi_level_at_valence_band_top_eV": {"+1": 3.75, "0": 4.49, "-1": 5.33, "-2": 6.38, "-3": 7.53}, "formation_energy_with_fermi_level_in_mid_gap_eV": 4.41, "growth_for_these_energies": {"favours_the_defect": "most", "chemical_potentials_from_elements_at_0_K_eV": {"As": -0.69}, "in_equilibrium_with": ["solid TaAs from the Materials Project", "solid Ta₃Ru₅ (structure by analogy)"]}, "opposite_growth": {"chemical_potentials_from_elements_at_0_K_eV": {"As": -0.53}, "in_equilibrium_with": ["solid RuAs₂ from the Materials Project", "solid TaAs from the Materials Project"], "adds_to_formation_energy_eV": 0.17}, "unpaired_electrons": {"+1": 0, "0": 1, "-1": null, "-2": null, "-3": 2}, "capture_of_a_carrier": {"charge_before": 0, "captures": "hole", "zero_phonon_line_eV": 0.74, "relaxation_energy_eV": 0.13, "mean_phonon_energy_meV": 18, "huang_rhys_factor": 7.1, "classical_barrier_to_nonradiative_capture_eV": 0.75, "emission_peak_if_radiative_eV": 0.62, "emission_width_at_300_K_eV": 0.19}}, "structure": {"cell": {"a": 5.934}, "sites": [["Ta", "4a", 0, 0, 0], ["Ru", "4c", 0.25, 0.25, 0.25], ["As", "4b", 0.5, 0.5, 0.5]], "relaxed_in": "r²SCAN", "starting_structure": "a calculated one from the Alexandria database"}, "ground_state": {"method": "r²SCAN", "program": "our DFT code", "energy_above_hull_meV_per_atom": 0, "magnetic_order": "none"}, "notes_on_the_results": {"notes": ["Charges from +3 to −3 were calculated, in a supercell of 48 atoms whose images lie 10.3 Å apart. There, at one mean-value k-point, away from Γ, VASP relaxed 17 defect structures with PBEsol, and then, with r²SCAN, the best at each charge that the defect held. A relaxation stops, often at its first step in the second functional, once it is predicted to gain under 4 meV more in the first or 8 meV in the second, and that gain is counted. One that runs out of steps may have up to 50 meV left. The size correction (after Kumagai and Oba) uses a static permittivity of 29.", "Aligned by the mean electrostatic potential, HSE06's valence-band top lies 0.28 eV below r²SCAN's, and its conduction-band bottom 0.18 eV above r²SCAN's, whose gap is 0.87 eV with the supercell's settings. These values leave out spin–orbit coupling, which narrows the ground state's gap by 0.02 eV. Unless it is said below, a deep level stays put while those edges move, so its depth changes by that edge's shift.", "At a charge of +1, its 4 nearest Ru (at first 2.57 Å away) move about 0.1 Å inwards, and its 6 nearest Ta (at first 2.97 Å away) move about 0.05 Å outwards. At a charge of 0, with one unpaired electron and 59% of the atoms' spin on six Ta, its 4 nearest Ru (at first 2.57 Å away) move about 0.05 Å inwards, and its 6 nearest Ta (at first 2.97 Å away) move about 0.05 Å outwards. At a charge of −1, its 4 nearest Ru (at first 2.57 Å away) move by under 0.05 Å on average, and its 6 nearest Ta (at first 2.97 Å away) move by under 0.05 Å on average. At a charge of −2, with one unpaired electron and 58% of the atoms' spin on five Ta, its 4 nearest Ru (at first 2.57 Å away) move about 0.05 Å outwards, and its 6 nearest Ta (at first 2.97 Å away) move by under 0.05 Å on average. At a charge of −3, with two unpaired electrons and 61% of the atoms' spin on six Ta, its 4 nearest Ru (at first 2.57 Å away) move about 0.05 Å outwards, and its 6 nearest Ta (at first 2.97 Å away) move about 0.05 Å inwards.", "At a charge of 0 the defect can capture a hole from the valence-band top, which frees 0.74 eV. The atoms then move, by 1.9 amu^½ Å in mass-weighted distance, and give 0.13 eV to phonons, so the emission peaks at 0.62 eV. Of that relaxation, 0.04 eV is the correction for the cell's size, mostly for the ions' polarisation beyond it. The motion and its forces are only those within the cell. By the forces that set off that motion, the phonons' mean energy is 18 meV, and so the Huang–Rhys factor is 7.1. That makes the band 0.11 eV wide at half its height in the cold, and 0.19 eV at 300 K. The two states' parabolas cross 0.75 eV up, which is the classical barrier to capture without light. Any error in HSE06's gap passes into these energies. Stiff modes rule the phonons' mean energy, so the Huang–Rhys factor is a lower bound. In our tests in GaN, this method's emission peaks were 0.15 to 0.9 eV too low.", "The spin isn't settled, since with two unpaired electrons the charge of −1 lies only about 0.05 eV higher than with none; and with three unpaired electrons the charge of −2 lies only about 0.02 eV higher than with one. That near the conduction-band bottom, and at so high a charge, (−1/−2) and (−2/−3) may not lie in the gap at all, given the error of the correction for the cell's size.", "The level (−2/−3) lies inside r²SCAN's own conduction band, and would leave the gap if it moved with that edge to HSE06's. The charges 0, −1 and −2 are stable by 0.10 eV at most, which is within this method's error, so they may not all be stable. Each charge's spin was chosen at a k-point that splits degenerate levels, and in PBEsol unless another came close there, so a higher one may be the true one.", "The remaining notes are on the crystal's structure and ground state.", "At its size, the gap in r²SCAN is typically 20 to 40% too narrow, by our tests, and can be under half the real one."], "on_the_method": {"known_error": "This sort of defect wasn't checked systematically, but donors' levels deeper than 0.1 eV were 0.4 eV from measured ones on average, and anion vacancies' 0.6 eV; formation energies were 0.5 eV off for Schottky and Frenkel pairs, nearly all in halides, and a like calculation of neutral oxygen vacancies was 0.8 eV off."}}, "run_times": {"this_property": ["Our DFT code, r²SCAN single point (3 atoms, 6×6×6 k-mesh): 5 s on 4 vCPUs (Intel Xeon).", "Our DFT code, HSE06 single point with band energies (3 atoms, 7×7×7 k-mesh, bands at 4 k-points): 38 s on 16 vCPUs (AMD EPYC).", "Our DFT code, r²SCAN single point with band energies (3 atoms, 7×7×7 k-mesh, bands at 4 k-points): 4 s on 4 vCPUs (AMD EPYC).", "Our DFT code, r²SCAN DFPT Γ-point phonons, permittivity and Born charges with their ground state (3 atoms, 432 k-points, further k-points of its own for the field's response): 23 s on 4 vCPUs (AMD EPYC).", "pydefect, finite-size charge corrections, 23 runs: 2 to 5 s each on 4 vCPUs, summing to 57 s.", "Its runs, timed or not, include those on the perfect crystal, and any on an element, but not those behind its hull of competing phases."]}}